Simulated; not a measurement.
{"formula": "HfS", "space_group": "P6_3/mmc", "property": "optical response and colour of a metal", "method": {"name": "r²SCAN", "program": "dft", "known_error": "In our tests on 21 metals, its reflectance near 633 nm missed the measured one by 4 percentage points in the median, but by 19 to 28 in copper, TiN and AuAl₂, and in an earlier test by 38 in VN."}, "notes": ["The spectrum is that of independent particles, without local fields or spin–orbit coupling. The free electrons' damping isn't calculated, but taken as 0.1 eV. The transitions between bands are smeared by 0.1 eV, and their lifetimes, which would smooth peaks and dips, are left out.", "A reflectance is a flat surface's at normal incidence, and the colour is that of its mirror reflection in daylight. They and ε are means over polarisations. The film is free-standing and has that mean ε, and the sunlight is AM1.5G. The sphere is far smaller than the wavelength, and a value for a range is a mean over photon energy.", "The lowest plasmon is taken as the first energy at which ε₁ rises through zero with an ε₂ under 2, or under 5 if that zero is sharp. The strongest peak of energy loss can lie far higher. Over 8 eV ε₁ often grazes zero, so the plasmon can be many eV wide, and another zero could have counted. Its energy hasn't been tested against measurement."], "structure": {"cell": {"a": 3.331, "c": 7.056}, "sites": [["Hf", "2a", 0, 0, 0], ["S", "2c", "1/3", "2/3", 0.25]], "relaxed_in": "r²SCAN", "starting_structure": "a guess, made by putting other elements into a known structure and scaling its cell"}, "values": {"unscreened_plasma_energy_of_free_electrons_eV": 3.92, "polarisation_of_plasmon_and_onset": "none, as they are those of the mean ε", "lowest_plasmon_eV": 21.33, "interband_onset_eV": null, "reflectance_percent": {"450 nm": 47, "550 nm": 50, "633 nm": 53, "650 nm": 53}, "permittivity_at_633_nm": {"ε1": 0.51, "ε2": 19}, "interband_ε2": {"0.5 eV": 39, "0.75 eV": 36, "1 eV": 32, "1.25 eV": 27, "1.5 eV": 23, "2 eV": 19, "3 eV": 13, "5 eV": 7.2}, "colour_CIELAB": {"L*": 76, "a*": 2, "b*": 3, "C*": 4}, "sunlight_absorbed_by_an_opaque_piece_percent": 45, "daylight_through_a_10_nm_film_percent": 27, "width_of_hyperbolic_range_eV": 0.0, "absorption_of_a_small_sphere_in_water_um2_per_um3": {"400 to 700 nm": 16, "700 to 1350 nm": 5.6}, "mean_interband_ε2_from_800_to_2500_nm": 31}, "ground_state": {"method": "r²SCAN", "program": "dft", "energy_above_hull_meV_per_atom": 144, "magnetic_order": "none"}, "notes_on_the_results": {"notes": ["The free electrons' plasma energy is 3.92 eV (3.9 across c and 4.0 along c). The mean ε₁ first rises through zero at 1.34 eV, but with an ε₂ of 26 that is too damped to count as a plasmon. The lowest zero that is sharp, or has little loss, is the plasmon at 21.33 eV.", "Up to 8 eV, the mean ε₂ of the transitions between bands has a local peak of 9.1 at 6.6 eV. It is already over 1 at 0.3 eV, the lowest energy that is looked at, so no onset is given. A clear window, in which it stays under 1 just above the plasmon, is looked for only where the plasmon lies under 5 eV.", "At 633 nm, by axis, ε is 1.1 + 21i across c and −0.63 + 16i along c. Depending on the polarisation, it reflects 54% across c and 51% along c, a contrast of 3 points.", "The absorption of a small sphere of it in water has no strong, clear peak between 0.5 and 5 eV, but rises to 52 μm² per μm³ by 5 eV. The sphere's plasmon needs ε₁ near −3.5 and a small ε₂.", "From 2.78 eV to 4.63 eV, ε₁ is negative for one polarisation and positive for another, and that is the widest of several such stretches. But to count as hyperbolic it has to be larger in size than ε₂ in both, and no such range is 0.05 eV wide. Within that stretch it comes nearest at 3.12 eV, where ε is −3.7 + 12i across c and 2.7 + 8.1i along c.", "The remaining notes are on the crystal's structure and ground state.", "The crystal's relaxation began in space group Pnma with 8 atoms in the primitive cell, and ended within 0.03 Å of the higher symmetry of space group P6_3/mmc.", "The crystal lies 144 meV per atom above another structure of this formula, one from the Materials Project in space group P-6m2."]}, "run_times": {"this_property": ["r²SCAN single point with independent-particle optics (4 atoms, 1,014 k-points, 65 bands, k·p interpolation between the k-points): 28 s on 4 vCPUs (AMD EPYC)."]}}